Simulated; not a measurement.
{"formula": "RbTlIrF6", "space_group": "P-31c", "property": "band gap", "method": {"name": "HSE06, without phonons or spin–orbit coupling", "program": "The DFT code (and the DFT code for the ground state's spin–orbit coupling)", "known_error": "In our one test on a magnet of a 4d or 5d metal HSE06's gap was about 2 eV wider than the measured one, and in 44 magnetic insulators of 3d metals it missed by 0.7 eV on average."}, "notes": ["Spin–orbit coupling, which is left out, may change this gap.", "HSE06's band edges were sought on its k-mesh, at points where the ground state's bands lie at or near their edges, and where its own levels pointed to a narrower gap. So a place that symmetry doesn't fix is usually taken from those bands, and is only rough.", "An atomic sphere holds only a third to three quarters of a 4d or 5d ion's spin.", "Coordinates of k are in the reciprocal axes of the conventional cell.", "The remaining notes are on the crystal's structure and ground state.", "The magnetic orders were compared without spin–orbit coupling, which is strong on Ir, and can change which is lowest.", "r²SCAN can choose the wrong magnetic order, or give one to a crystal that really has none."], "caution": "The crystal's structure or ground state is in some doubt; see the notes after the results.", "values": {"band_gap_eV": 2.1, "gap_type": "indirect", "valence_top_at": "near k = (0.61, −0.3, 0.33)", "conduction_bottom_at": "Γ", "least_direct_gap_eV": 2.14, "least_direct_gap_at": "near k = (0.61, −0.3, 0.33)", "band_gap_with_spin_orbit_eV": null, "sizes_of_the_largest_moments_within_atomic_spheres_μB": {"Ir": 0.54}}, "structure": {"cell": {"a": 6.789, "c": 8.007}, "sites": [["Rb", "2c", "1/3", "2/3", 0.25], ["Tl", "2b", 0, 0, 0], ["Ir", "2d", "2/3", "1/3", 0.25], ["F", "12i", 0.0974, 0.4235, 0.6163]], "relaxed_in": "r²SCAN", "starting_structure": "a calculated one from the Alexandria database"}, "ground_state": {"method": "r²SCAN", "program": "The DFT code, and the DFT code for spin–orbit coupling, in r²SCAN's locally collinear form", "energy_above_hull_meV_per_atom": 44, "band_gap_eV": 0.54, "band_gap_with_spin_orbit_eV": 0.71, "magnetic_order": "antiferromagnetic", "kind_of_order_is_decided_in_this_method": false}, "notes_on_the_results": {"notes": ["HSE06 with spin–orbit coupling isn't set up here for magnets. The change that the coupling makes in r²SCAN would leave a gap of 2.24 eV, but what it does to this partly filled shell there needn't hold in HSE06.", "The remaining notes are on the crystal's structure and ground state.", "The magnetic order is undecided, since the lowest states are too close to rank with confidence.", "A distortion to a lower symmetry strains the crystal by up to 0.7% and shifts atoms by up to 0.06 Å, which is averaged out in the structure that is given.", "Spin–orbit coupling takes the ground state's largest spin moment from 0.51 to 0.03 μB.", "The two runs' gaps are 0.71 eV with the coupling and 0.57 eV without it. The gap with the coupling is given as it stands, so its difference from the ground state's own gap includes the change of PAW data. The spins' common axis was held where it started, and another may be lower in energy.", "With spin–orbit coupling, Ir's spin density can point many ways within each atom, and r²SCAN has no unique form for that. The run with it takes the locally collinear form, which follows the spin's direction at each point. The gap and Ir's spin can depend strongly on that choice, and on the code. The projected form, which is the DFT code's default and takes only the spin along one axis, tends to give narrower gaps, and the multicollinear form wider ones. None is known to be the most accurate."]}, "run_times": {"this_property": ["HSE06 single point with band energies (18 atoms, 3×3×3 k-mesh, bands at 7 k-points, spin-polarised): 55 s on 16 vCPUs (AMD EPYC)."]}}